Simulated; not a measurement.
{"formula": "Ti2Ta8Ir", "space_group": "C2/m", "property": "magnetic ground state among collinear orders", "method": {"name": "r²SCAN", "program": "dft", "known_error": "On metals with no moment on V to Ni or in an f shell in our tests, it told rightly whether a magnet has a net moment or is an antiferromagnet in 4 of 7, gave moments to 7 of 18 that have no magnetic order, and made weak magnets' moments several times too large. Its competing phases and elements may have used any of our builds. Put on one zero, their energies agreed within 0.13 meV per atom in nine of ten, but about one magnetic run in fifty ended in another state."}, "notes": ["The moments are spins alone, and a site's is that within a sphere whose radius is about 0.4 of its atom's shortest bond.", "A label such as Ta1 counts that element's sites, in the structure's order.", "The values with spin–orbit coupling rest on a further run, with no atom moved and the spins started along c. All the others leave it out."], "values": {"magnetic_order": "antiferromagnetic", "kind_of_order_is_decided_in_this_method": false, "net_moment_μB_per_formula_unit": 0.0, "site_moments_μB": {"Ti": [0.26, -0.26], "Ta1": [0.04, -0.04], "Ta2": [0.04, -0.04], "Ta4": [0.03, -0.03]}, "with_spin_orbit": {"sizes_of_spin_moments_μB": {"Ti": 0.24}}, "without_it_on_the_same_k_points": {"sizes_of_spin_moments_μB": {"Ti": 0.23}}}, "structure": {"cell": {"a": 15.328, "b": 4.604, "c": 5.399, "beta": 90.13}, "sites": [["Ti", "4i", 0.3618, 0, 0.1866], ["Ta", "4i", 0.0899, 0, 0.5529], ["Ta", "4i", 0.1792, 0, 0.0902], ["Ta", "4i", 0.2725, 0, 0.641], ["Ta", "4i", 0.4554, 0, 0.7283], ["Ir", "2a", 0, 0, 0]], "relaxed_in": "r²SCAN", "starting_structure": "a calculated one from the Alexandria database"}, "ground_state": {"method": "r²SCAN", "program": "dft", "energy_above_hull_meV_per_atom": 80}, "notes_on_the_results": {"notes": ["The magnetic order is undecided, since the lowest states are too close to rank with confidence. The values are for one of them. Spins are opposed in half of the Ti–Ti pairs at 4.60 Å and in all at 4.70 Å. The spins form alternating (100) layers, 3.4 to 4.2 Å apart. DFT often gives a metal weak moments that the real one lacks, so this one's may not be real.", "This is the lowest state found from 14 collinear starts. With the full k-points, and relaxed only where that promised a gain, this state lies 1.0 meV per Ti below the state without moments. Relaxing this order promised next to no gain, so its structure is the one to which the parallel start relaxed."]}}